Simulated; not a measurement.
{"formula": "Pt4SnSi", "space_group": "R-3m", "property": "optical response and colour of a metal", "method": {"name": "r²SCAN", "program": "dft", "known_error": "In our tests on 21 metals, its reflectance near 633 nm missed the measured one by 4 percentage points in the median, but by 19 to 28 in copper, TiN and AuAl₂, and in an earlier test by 38 in VN."}, "notes": ["The spectrum is that of independent particles, without local fields or spin–orbit coupling. The free electrons' damping isn't calculated, but taken as 0.1 eV. The transitions between bands are smeared by 0.1 eV, and their lifetimes, which would smooth peaks and dips, are left out.", "A reflectance is a flat surface's at normal incidence, and the colour is that of its mirror reflection in daylight. They and ε are means over polarisations. The film is free-standing and has that mean ε, and the sunlight is AM1.5G. The sphere is far smaller than the wavelength, and a value for a range is a mean over photon energy.", "The lowest plasmon is taken as the first energy at which ε₁ rises through zero with an ε₂ under 2, or under 5 if that zero is sharp. The strongest peak of energy loss can lie far higher. Over 8 eV ε₁ often grazes zero, so the plasmon can be many eV wide, and another zero could have counted. Its energy hasn't been tested against measurement."], "values": {"unscreened_plasma_energy_of_free_electrons_eV": 6.18, "least_unscreened_plasma_energy_over_polarisations_eV": 5.85, "polarisation_of_plasmon_and_onset": "none, as they are those of the mean ε", "lowest_plasmon_eV": 19.34, "interband_onset_eV": null, "reflectance_percent": {"450 nm": 55, "550 nm": 59, "633 nm": 64, "650 nm": 65}, "permittivity_at_633_nm": {"ε1": -9.3, "ε2": 22}, "interband_ε2": {"0.5 eV": 30, "0.75 eV": 26, "1 eV": 31, "1.25 eV": 32, "1.5 eV": 32, "2 eV": 20, "3 eV": 14, "5 eV": 8.3}, "plasmonic_quality_−ε1/ε2_at_633_nm": 0.42, "colour_CIELAB": {"L*": 81, "a*": 3, "b*": 4, "C*": 4}, "sunlight_absorbed_by_an_opaque_piece_percent": 36, "daylight_through_a_10_nm_film_percent": 23, "width_of_hyperbolic_range_eV": 0.0, "absorption_of_a_small_sphere_in_water_um2_per_um3": {"400 to 700 nm": 15, "700 to 1350 nm": 4.4}, "mean_interband_ε2_from_800_to_2500_nm": 30}, "structure": {"cell": {"a": 4.062, "c": 21.55}, "sites": [["Pt", "6c", 0, 0, 0.2035], ["Pt", "6c", 0, 0, 0.39], ["Sn", "3a", 0, 0, 0], ["Si", "3b", 0, 0, 0.5]], "relaxed_in": "r²SCAN", "starting_structure": "a calculated one from the Alexandria database"}, "ground_state": {"method": "r²SCAN", "program": "dft", "energy_above_hull_meV_per_atom": 68, "magnetic_order": "none"}, "notes_on_the_results": {"notes": ["The free electrons' plasma energy is 6.18 eV (6.3 across c and 5.9 along c). The mean ε₁ first rises through zero at 9.17 eV, but with an ε₂ of 3.0 that is too damped to count as a plasmon. With such a loss a zero counts only if its width is under a fifth of its energy, and this one's width is 5.13 eV. The lowest zero that is sharp, or has little loss, is the plasmon at 19.34 eV.", "Up to 8 eV, the mean ε₂ of the transitions between bands has a local peak of 32 at 1.4 eV. It is already over 1 at 0.3 eV, the lowest energy that is looked at, so no onset is given. A clear window, in which it stays under 1 just above the plasmon, is looked for only where the plasmon lies under 5 eV.", "At 633 nm, depending on the polarisation, it reflects 62% across c and 68% along c, a contrast of 6 points.", "The absorption of a small sphere of it in water has no strong, clear peak between 0.5 and 5 eV, but rises to 59 μm² per μm³ by 5 eV. The sphere's plasmon needs ε₁ near −3.5 and a small ε₂.", "The remaining notes are on the crystal's structure and ground state.", "The crystal's relaxation began in space group C2/c with 12 atoms in the primitive cell, and ended within 0.03 Å of the higher symmetry of space group R-3m."]}, "run_times": {"this_property": ["r²SCAN single point with independent-particle optics (6 atoms, 578 k-points, 289-point k-mesh for the optics, 97 bands, k·p interpolation between the k-points): 1.7 min on 4 vCPUs (Intel Xeon)."]}}